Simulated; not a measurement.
{"formula": "RbK3P2O7", "space_group": "C222_1", "property": "spin–orbit splittings at the band edges", "method": {"name": "r²SCAN with spin–orbit coupling", "program": "dft", "known_error": "In our tests on 11 semiconductors with no atom heavier than tellurium, r²SCAN's split-off energies were typically 5% under the measured ones (in Carrier and Wei, arXiv:cond-mat/0403409), while its gaps are usually too narrow, and its spin splittings have had only one test against measurement (Sakano et al., arXiv:1205.3005)."}, "notes": ["The bands, and so the gap, were made self-consistent with spin–orbit coupling, with no atom moved.", "The remaining notes are on the crystal's structure and ground state.", "The gap in r²SCAN is typically 20 to 30% too narrow, by our tests."], "structure": {"cell": {"a": 6.026, "b": 10.297, "c": 14.41}, "sites": [["Rb", "4b", 0, 0.0449, 0.25], ["K", "4a", 0.0143, 0, 0], ["K", "8c", 0.0007, 0.3528, 0.0827], ["P", "8c", 0.0126, 0.3165, 0.8573], ["O", "4b", 0, 0.6299, 0.25], ["O", "8c", 0.0709, 0.1735, 0.8567], ["O", "8c", 0.1929, 0.3998, 0.9017], ["O", "8c", 0.2146, 0.3464, 0.6012]], "relaxed_in": "r²SCAN", "starting_structure": "a guess, made by putting other elements into another crystal's structure, and relaxing or resizing it with learned potentials"}, "values": {"r²SCAN_gap_without_the_coupling_eV": 4.89, "r²SCAN_gap_with_the_coupling_eV": 4.89, "valence_top_at": "Γ", "conduction_bottom_at": "Γ", "valence_spin_splitting_meV": 0, "valence_spin_splitting_coefficient_α_eV_Å": "under 0.05", "conduction_spin_splitting_meV": 0, "conduction_spin_splitting_coefficient_α_eV_Å": "under 0.05"}, "ground_state": {"method": "r²SCAN", "program": "dft", "energy_above_hull_meV_per_atom": 0, "magnetic_order": "none"}, "notes_on_the_results": {"notes": ["Without the coupling, neither edge is a threefold level that lies clear of the other bands, so no split-off energy is given.", "Spins at the valence edge: the band's two branches lie within 1 meV of each other. Near Γ they have no splitting that is linear in k, or one with a coefficient under 0.05 eV Å. The fit gives about 0.013, which is too small to be resolved here.", "Spins at the conduction edge: the band's two branches lie within 1 meV of each other. Near Γ they have no splitting that is linear in k, or one with a coefficient under 0.05 eV Å."]}, "run_times": {"this_property": ["r²SCAN+SOC single point with band energies (26 atoms, 24 k-points, with a search for the band edges over many further k-points): 3.7 min on 16 vCPUs (Intel Xeon)."]}}